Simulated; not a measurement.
{"formula": "La4MgRu", "space_group": "F-43m", "property": "pair of antisites", "of": {"defect": "La and Mg on each other's sites", "charge": 0}, "method": {"name": "r²SCAN supercell, relaxed in a fixed cell", "program": "dft", "known_error": "It wasn't checked against measurement; in our tests larger cells changed it by up to 0.52 eV, and may change it by more where the two atoms aren't neighbours or leave their sites."}, "notes": ["Two nearby atoms of unlike elements, from among La, Mg and Ru, were exchanged in a supercell of 48 atoms that repeats every 10.1 Å, and all atoms were relaxed in the fixed cell.", "An element's sites are numbered in the order in which the structure lists them."], "values": {"energy_to_exchange_two_nearby_atoms_eV": 0.7}, "structure": {"cell": {"a": 14.325}, "sites": [["La", "16e", 0.0939, 0.0939, 0.0939], ["La", "24f", 0.3095, 0, 0], ["La", "24g", 0.5634, 0.25, 0.25], ["Mg", "16e", 0.3275, 0.3275, 0.3275], ["Ru", "16e", 0.8858, 0.8858, 0.8858]], "relaxed_in": "r²SCAN", "starting_structure": "a calculated one from the Materials Project"}, "ground_state": {"method": "r²SCAN", "program": "dft", "energy_above_hull_meV_per_atom": 0, "magnetic_order": "none"}, "notes_on_the_results": {"notes": ["The cheapest pair that stays exchanged is La3–Mg (3.73 Å), whose exchange takes 0.70 eV.", "The mean distance to the atoms that were nearest to each site goes from 2.85 to 2.96 Å with Mg on La3's site (2 Ru) and from 3.32 to 3.31 Å with La on Mg's site (3 La and 3 Mg, which end at 3.13 to 3.49 Å).", "The swap is set against the supercell relaxed without it, which lies 0.05 eV under the undistorted crystal. A learned potential (PET-OMat) gave DFT its first guesses, and found no other low minimum by pushing the atoms around this pair, leaving aside any in which it goes back. Also relaxed: La2–Mg (3.50 Å), 0.04 eV higher; La1–Mg (3.71 Å), 0.24 eV higher; La1–Ru (5.16 Å), 2.88 eV higher. Part of that comparison is only on the relaxation's coarser k-points. La3–Ru (2.85 Å), La1–Ru (3.01 Å) and La3–Ru (6.12 Å) don't count, since on relaxing one of the two atoms goes back to its own site, or to another site of its element, or a like atom takes the site that it left. Further pairs were relaxed only with that potential, which puts Mg–Ru (5.19 Å) and La2–Ru (3.63 Å) higher, though it can misrank them, but can't rule out La3–Ru (5.38 Å)."]}, "run_times": {"this_property": ["The learned potential PET-OMat, relaxations of a supercell with an antisite pair, 2 runs (48 atoms): 30 s (7 defect positions) and 70 s (3 defect positions) on 16 vCPUs.", "r²SCAN relaxation in a fixed cell, 9 runs (48 atoms, 16 k-points): from 1.8 min (8 steps) to 15 min (41 steps) on 16 vCPUs (AMD EPYC), summing to 48 min.", "r²SCAN single point, 20 runs: from 24 s (24 atoms, 6×6×6 k-mesh) to 8.7 min (48 atoms, 16 k-points, spin-polarised) on 16 vCPUs (AMD EPYC), summing to 1.8 h.", "r²SCAN single point (24 atoms, 32 k-points): 30 s on 4 vCPUs (AMD EPYC).", "Together these used 42 vCPU-hours.", "Its runs, timed or not, include those on the perfect crystal."]}}